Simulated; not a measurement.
{"formula": "Rb2ZnMnCl6", "space_group": "Fm-3m", "property": "refractive index and optical absorption", "method": {"name": "r²SCAN+U+rVV10 by independent particles, moved to HSE06's gap, without excitons, local fields, phonons or spin–orbit coupling", "program": "dft", "known_error": "We have no test on magnets, and in our tests on 54 other crystals with direct gaps over 1.2 eV, it missed the refractive index measured below the gap by 3% on average."}, "notes": ["In a magnet one shift for all transitions is crude, and those within an ion's own shell, which colour many such crystals, are missing. Its magnetic order, with its orbitals, has less symmetry than the given structure, and so adds to any difference between polarisations. Domains, or warmth, would average that part out.", "The onsets share the error of HSE06's gap. We have no test on such magnets, and in our tests on 44 magnetic insulators of 3d metals HSE06 missed the measured gap by 0.7 eV on average.", "The remaining notes are on the crystal's structure and ground state.", "In our tests on five chlorides and bromides, the gap in r²SCAN with a U was up to 1.5 eV too narrow.", "r²SCAN+U+rVV10 can choose the wrong magnetic order, or give one to a crystal that really has none."], "caution": "Some of these results are doubtful; see the notes after them.", "values": {"refractive_index_at_long_wavelengths": 1.79, "electronic_permittivity": 3.2, "refractive_index_at_589_nm": 1.82, "abbe_number": 35, "onset_of_direct_absorption_at_1_per_μm_eV": 4.74, "onset_above_band_gap_eV": 1.28, "onset_of_direct_absorption_at_10_per_μm_eV": 5.11, "direct_absorption_at_589_nm_per_μm": 0, "efficiency_of_an_ideal_solar_cell_0.5_μm_thick_by_direct_absorption_percent": 0.0}, "structure": {"cell": {"a": 9.932}, "sites": [["Rb", "8c", 0.25, 0.25, 0.25], ["Zn", "4a", 0, 0, 0], ["Mn", "4b", 0.5, 0.5, 0.5], ["Cl", "24e", 0.2466, 0, 0]], "relaxed_in": "r²SCAN+U+rVV10 (U = 1.7 eV on Mn)", "starting_structure": "a calculated one from the Alexandria database"}, "ground_state": {"method": "r²SCAN+U+rVV10", "program": "dft", "energy_above_hull_meV_per_atom": 15, "magnetic_order": "antiferromagnetic"}, "notes_on_the_results": {"notes": ["Every transition is moved up by 0.78 eV, which makes the least direct gap 3.47 eV, as in HSE06. That is also its band gap.", "The transition across r²SCAN+U+rVV10's least direct gap is forbidden or nearly so: its Kane energy 2|p|²/m is under 0.01 eV. The first transition at that point whose mean Kane energy is 1 eV or more lies 1.32 eV higher.", "Direct absorption that is under 1 per μm, but can still matter in a thick piece, begins at the least direct gap of 3.47 eV.", "Some polarisation reaches 1 per μm at 4.65 eV, and at 4.79 eV all of them do, a spread of 0.14 eV.", "Up to 10 eV, the mean ε₂, smoothed by 0.1 eV, has peaks of 1.5 at 5.5 eV and 1.7 at 6.4 eV.", "The order of its spins splits polarisations that the given structure makes alike, so the spread of the onsets is unsure, and the birefringence may owe something to that order."]}, "run_times": {"this_property": ["HSE06 single point with band energies (20 atoms, 3×3×3 k-mesh, bands at 2 k-points, spin-polarised): 53 s on 16 vCPUs (Intel Xeon).", "r²SCAN+U+rVV10 single point with independent-particle optics (20 atoms, 108 k-points, 187 bands, k·p interpolation between the k-points, spin-polarised): 80 s on 16 vCPUs (Intel Xeon).", "r²SCAN+U+rVV10 single point with independent-particle optics (20 atoms, 108 k-points, 1 k-point for the optics, 50 empty bands, spin-polarised): 67 s on 16 vCPUs (Intel Xeon).", "Together these used 53 vCPU-minutes."]}}